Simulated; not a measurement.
{"formula": "Mg3CdTe4", "space_group": "P-43m", "property": "a dopant's or impurity's charge states, levels and formation energy", "of": {"defect": "Ce on Cd's site"}, "series": ["Guests on Cd's site in Mg3CdTe4 (P-43m)", "Ce on Cd's site in different crystals"], "results": {"r²SCAN+rVV10": {"method": {"name": "r²SCAN+rVV10 supercell at one k-point, searched from several starting structures in PBEsol, corrected for its size, and set against HSE06's band edges, with the energies of the states that are stable or nearly so from a larger supercell of 96 atoms", "program": "VASP 6.6.1 for the supercells and the alignment of the band edges, and our DFT code for the host's permittivities, gap in HSE06 and competing phases, with our own scripts for the search, the relaxations and the size correction", "known_error": "Levels of a 4f shell weren't checked against measurement. In r²SCAN, Eu's lay 1.1 and 2.9 eV nearer the valence band, in two crystals, than an empirical model of spectra puts them. Formation energies were checked only for 8 interstitial 3d metals in Si, and were 0.43 eV (16%) from measured ones on average, and mostly too low.", "formation_energies": "They are VASP's, all lowered by 0.05 eV, which is our DFT code's difference from it on single points at a charge of +1, each with its own elements. That is because VASP's PAW files here are lighter."}, "values": {"host_band_gap_in_HSE06_eV": 2.75, "stable_charges": [1, 0], "transition_levels": [{"charges": "+1/0", "above_valence_band_eV": 2.44, "below_conduction_band_eV": 0.31}], "formation_energy_with_fermi_level_at_valence_band_top_eV": {"+2": 0.55, "+1": 0.06, "0": 2.5, "-1": 5.63}, "formation_energy_with_fermi_level_in_mid_gap_eV": 1.44, "growth_for_these_energies": {"favours_the_defect": "most", "chemical_potentials_from_elements_at_0_K_eV": {"Ce": -2.84, "Cd": 0.0}, "in_equilibrium_with": ["elemental Cd", "solid CdTe from the Materials Project", "solid Ce₂Te₃ from the Materials Project"]}, "unpaired_electrons": {"+1": 1, "0": 2}}, "bader_charges": {"method": "Bader's partition of r²SCAN+rVV10's density in our DFT code, on VASP's structures and spins, in units of e. They are usually much smaller than formal charges.", "by_the_cell's_charge": {"+1": {"guest": 1.73, "atom_that_it_replaces": 0.62, "nearest_neighbours": [{"element": "Te", "count": 4, "mean_charge": -1.45, "in_the_perfect_crystal": -1.36}]}, "0": {"guest": 1.43, "atom_that_it_replaces": 0.62, "nearest_neighbours": [{"element": "Te", "count": 4, "mean_charge": -1.53, "in_the_perfect_crystal": -1.36}]}}}, "second_code": {"method": "Our DFT code repeated the stable states in r²SCAN+rVV10 as single points on VASP's structures and spins, with its own PAW files and its own energies of the elements. It then searched each for a lower electronic state, with the spin free and the atoms held. The structures, the band edges, any change in a larger supercell and any hydrogen-like estimate are taken from the first calculation, so those aren't checked.", "levels_above_valence_band": {"(+1/0)": {"VASP_eV": 2.44, "dft_eV": 2.4, "difference_as_percent_of_the_gap": -1.3}}, "formation_energy_from_the_elements_in_mid_gap": {"VASP_eV": -1.35, "dft_eV": -1.4, "difference_as_percent": -3.7}, "search_by_charge": {"+1": "It found no state more than 0.05 eV lower.", "0": "It found no state more than 0.05 eV lower."}}}, "HSE06": {"method": {"name": "HSE06 supercell at one k-point, with the atoms relaxed from where r²SCAN+rVV10 left them after a search in PBEsol, and also from where the other hybrid did, and corrected for its size, with r²SCAN+rVV10's changes of energy in a larger supercell of 96 atoms", "program": "Our DFT code, after the semilocal runs in VASP 6.6.1, with our own scripts for the search, the relaxations and the size correction", "known_error": "Levels of a 4f shell weren't checked against measurement. In r²SCAN, Eu's lay 1.1 and 2.9 eV nearer the valence band, in two crystals, than an empirical model of spectra puts them."}, "values": {"host_band_gap_eV": 2.75, "stable_charges": [1, 0], "transition_levels": [{"charges": "+1/0", "above_valence_band_eV": 2.68, "below_conduction_band_eV": 0.07}]}}, "DD-RSH-CAM": {"method": {"name": "DD-RSH-CAM supercell at one k-point, with the atoms relaxed from where r²SCAN+rVV10 left them after a search in PBEsol, and also from where the other hybrid did, and corrected for its size, with r²SCAN+rVV10's changes of energy in a larger supercell of 96 atoms", "program": "Our DFT code, after the semilocal runs in VASP 6.6.1, with our own scripts for the search, the relaxations and the size correction", "known_error": "Levels of a 4f shell weren't checked against measurement. In r²SCAN, Eu's lay 1.1 and 2.9 eV nearer the valence band, in two crystals, than an empirical model of spectra puts them."}, "values": {"host_band_gap_eV": 3.36, "stable_charges": [1, 0, -1], "transition_levels": [{"charges": "+1/0", "above_valence_band_eV": 2.97, "below_conduction_band_eV": 0.38}, {"charges": "0/-1", "above_valence_band_eV": 3.35, "below_conduction_band_eV": 0.0}]}}}, "formation_energy_from_the_elements_in_mid_gap": {"about": "The guest comes from its element at 0 K, and any atom that it replaces returns to its own, so no compound limits their chemical potentials. The Fermi level is in the middle of HSE06's gap, and each method has its own lowest charge there. The elements have r²SCAN's structures and magnetic orders in each method, but for weak moments and moves worth under 0.05 eV, and any change that r²SCAN found in a larger supercell is added in each. Unless it's noted otherwise, the r²SCAN and rev-vdW-DF2 values are VASP's, shifted by our DFT code's difference from it on single points in r²SCAN. The HSE06 value comes from the same code and supercells as its levels, with no dispersion forces. The rev-vdW-DF2 value comes from single points in VASP on r²SCAN's structures and spins, at each charge within 0.5 eV of the lowest in r²SCAN. HSE06's and rev-vdW-DF2's formation energies haven't been checked against measurements. HSE06's value rests on elemental Ce, and a hybrid is poorly suited to a metal with partly filled d bands.", "r²SCAN+rVV10": {"program": "VASP, shifted towards our DFT code", "charge": 1, "energy_eV": -1.4}, "HSE06": {"program": "our DFT code", "charge": 1, "energy_eV": -2.25, "by_charge_with_fermi_level_at_valence_band_top_eV": {"+1": -3.62, "0": -0.94}}, "rev-vdW-DF2": {"program": "VASP, shifted towards our DFT code", "charge": 1, "energy_eV": -0.71}, "agreement": {"on_the_sign": "they agree", "spread_eV": 1.54, "spread_as_percent_of_the_mean_size": 106}}, "explaining_quantities": {"about": "These are for the first supercell, and the charges that came out stable, except those whose energy is only an estimate. Each functional relaxes from the last one's structure, and stops once it's predicted to gain under 8 meV more (16 in r²SCAN, after its first step), so distances may be a few hundredths of an Å off its own minimum, or still the last one's. One k-point can split bonds that should be equal, by as much as 6% for a soft centre in a narrow gap, and so a splitting of that size doesn't show a real distortion. A guest's move off its site may be false too. Orbitals are Kohn–Sham ones at the supercell's one k-point, which misses the band edges, and count from that functional's own valence-band top with no correction for the cell's charge, so they aren't transition levels. The nearest atoms needn't all be bonded.", "host_band_edges_on_r²SCAN+rVV10's_structure_with_the_mean_potentials_aligned": {"r²SCAN+rVV10": {"valence_band_top_eV": 0.0, "conduction_band_bottom_eV": 2.4}, "HSE06": {"valence_band_top_eV": -0.29, "conduction_band_bottom_eV": 2.46}}, "host_static_permittivity_in_r²SCAN_principal_values": [7.9, 7.9, 7.9], "r²SCAN+rVV10": {"moments_and_shares": "within VASP's atomic spheres", "nearest_atoms_of_the_replaced_atom_Å": {"Te": [2.83, 2.83, 2.83, 2.83]}, "by_charge": {"+1": {"no_atom_moved_in_this_functional": true, "nearest_atoms_Å": {"Te": [3.03, 3.04, 3.05, 3.06]}, "guest_off_its_site_Å": 0.05, "largest_move_of_a_host_atom_Å": 0.24, "the_cell's_moment_μB": 1, "moment_on_the_guest_μB": 0.98, "highest_filled_orbital": {"eV": 0.09, "percent_on_the_guest": 98}, "lowest_empty_orbital": {"eV": 1.08, "percent_on_the_guest": 100}}, "0": {"nearest_atoms_Å": {"Te": [3.1, 3.1, 3.13, 3.2]}, "guest_off_its_site_Å": 0.29, "largest_move_of_a_host_atom_Å": 0.42, "the_cell's_moment_μB": 2, "moment_on_the_guest_μB": 1.44, "highest_filled_orbital": {"eV": 2.65, "percent_on_the_guest": 84}, "lowest_empty_orbital": {"eV": 3.03, "percent_on_the_guest": 78}}}}, "HSE06": {"moments_and_shares": "Hirshfeld's and Voronoi's, in our DFT code", "nearest_atoms_of_the_replaced_atom_Å": {"Te": [2.83, 2.83, 2.83, 2.83]}, "by_charge": {"+1": {"no_atom_moved_in_this_functional": true, "nearest_atoms_Å": {"Te": [3.03, 3.04, 3.05, 3.06]}, "guest_off_its_site_Å": 0.05, "largest_move_of_a_host_atom_Å": 0.24, "the_cell's_moment_μB": 1, "moment_on_the_guest_μB": 1.02, "highest_filled_orbital": {"eV": -0.36, "percent_on_the_guest": 1}, "lowest_empty_orbital": {"eV": 3.07, "percent_on_the_guest": 85}}, "0": {"nearest_atoms_Å": {"Te": [3.06, 3.06, 3.1, 3.23]}, "guest_off_its_site_Å": 0.44, "largest_move_of_a_host_atom_Å": 0.43, "the_cell's_moment_μB": 2, "moment_on_the_guest_μB": 1.55, "highest_filled_orbital": {"eV": 2.47, "percent_on_the_guest": 49}, "lowest_empty_orbital": {"eV": 3.5, "percent_on_the_guest": 36}}}}, "DD-RSH-CAM": {"moments_and_shares": "Hirshfeld's and Voronoi's, in our DFT code", "nearest_atoms_of_the_replaced_atom_Å": {"Te": [2.84, 2.84, 2.84, 2.84]}, "by_charge": {"+1": {"nearest_atoms_Å": {"Te": [3.03, 3.04, 3.06, 3.06]}, "guest_off_its_site_Å": 0.02, "largest_move_of_a_host_atom_Å": 0.23, "the_cell's_moment_μB": 1, "moment_on_the_guest_μB": 1.02, "highest_filled_orbital": {"eV": -0.37, "percent_on_the_guest": 1}, "lowest_empty_orbital": {"eV": 3.6, "percent_on_the_guest": 57}}, "0": {"nearest_atoms_Å": {"Te": [3.11, 3.11, 3.12, 3.12]}, "guest_off_its_site_Å": 0.14, "largest_move_of_a_host_atom_Å": 0.35, "the_cell's_moment_μB": 2, "moment_on_the_guest_μB": 1.68, "highest_filled_orbital": {"eV": 2.75, "percent_on_the_guest": 64}, "lowest_empty_orbital": {"eV": 4.14, "percent_on_the_guest": 22}}, "-1": {"nearest_atoms_Å": {"Te": [3.06, 3.07, 3.08, 3.25], "Mg": [3.63, 3.67, 3.68]}, "guest_off_its_site_Å": 0.4, "largest_move_of_a_host_atom_Å": 0.79, "the_cell's_moment_μB": 1, "moment_on_the_guest_μB": 1.03, "highest_filled_orbital": {"eV": 1.88, "percent_on_the_guest": 16}, "lowest_empty_orbital": {"eV": 3.87, "percent_on_the_guest": 43}}}}}, "structure": {"host": {"relaxed_in": "r²SCAN+rVV10", "relaxed_by": "our DFT code", "cell": {"a": 6.458}, "sites": [["Mg", "3c", 0, 0.5, 0.5], ["Cd", "1a", 0, 0, 0], ["Te", "4e", 0.2529, 0.2529, 0.2529]], "starting_structure": "an ordered model of a disordered alloy, made by putting other elements into a structure from the Materials Project or the Crystallography Open Database and relaxing it with the learned potential PET-OMat"}, "defect_in_r²SCAN+rVV10": {"supercell_vectors_Å": [[6.458, -6.458, 6.458], [6.458, -6.458, -6.458], [6.458, 12.917, 0.0]], "the_16_nearest_atoms_from_the_guest_by_charge_Å": {"+1": [["Te", 1.72, 1.76, 1.77], ["Te", 1.71, -1.79, -1.78], ["Te", -1.79, 1.74, -1.76], ["Te", -1.79, -1.76, 1.74], ["Mg", 3.25, 0.01, -3.29], ["Mg", 3.26, 3.3, -0.01], ["Mg", 3.26, -3.3, 0.02], ["Mg", 3.26, -0.01, 3.31], ["Mg", -0.02, 3.3, -3.29], ["Mg", -3.34, 3.27, 0.02], ["Mg", -0.04, -3.3, 3.3], ["Mg", -0.06, 3.3, 3.31], ["Mg", -0.09, -3.32, -3.3], ["Mg", -3.35, -0.03, -3.29], ["Mg", -3.34, 0.0, 3.3], ["Mg", -3.35, -3.31, -0.02]], "0": [["Te", 1.73, 2.01, 1.6], ["Te", -2.02, -1.76, 1.57], ["Te", 1.62, -1.67, -2.09], ["Te", -1.81, 1.77, -1.95], ["Mg", 3.12, 0.06, 3.0], ["Mg", -0.1, -3.16, 3.0], ["Mg", 3.1, -3.11, -0.23], ["Mg", -0.14, 3.41, 3.09], ["Mg", -3.43, 0.09, 3.07], ["Mg", 3.2, 3.42, -0.27], ["Mg", -3.45, -3.24, -0.27], ["Mg", -3.4, 3.32, -0.26], ["Mg", 3.16, 0.09, -3.57], ["Mg", -0.15, -3.21, -3.56], ["Mg", -0.13, 3.34, -3.51], ["Mg", -3.38, 0.08, -3.51]]}}}, "notes": {"on all the methods": ["Charges from +2 to −4 were calculated, in a supercell of 48 atoms whose images lie 11.2 Å apart. There, at one mean-value k-point, away from Γ, VASP relaxed 63 defect structures with PBEsol, and then, with r²SCAN+rVV10, the best at each charge that the defect held. A relaxation stops, often at its first step in the second functional, once it is predicted to gain under 4 meV more in the first or 8 meV in the second (16 after its first step), and that gain is counted. One that runs out of steps may have up to 50 meV left. The size correction (after Kumagai and Oba) uses a static permittivity of 7.9. Of the structures in PBEsol, 24 began from random distortions, at charges of +2, +1, 0 and −1, and one of these came to no usable end. Where PBEsol left other forms near the best there, the lowest few were relaxed in r²SCAN+rVV10 too. Last, seven in PBEsol began from the best structure of a nearby charge. That stage found no clearly lower state that is counted. Since the first supercell's size can decide between close structures, one more of them, at a charge of 0, was relaxed in r²SCAN+rVV10 in a larger one too. No clearly lower state came of that.", "Only the nearest neighbours are listed, so longer bonds may be left out.", "Every value leaves out spin–orbit coupling, which in r²SCAN+rVV10 narrows the host's gap by 0.26 eV (11%).", "The host was relaxed with its symmetry kept. On a coarser k-mesh that both codes took, VASP's gap with the supercell's PAW files differs from our DFT code's in HSE06 by −0.081 eV (−3.0%), and in DD-RSH-CAM by −0.085 eV (−2.5%). The conduction-band bottom is set by our DFT code's gap, so depths below it from VASP's cells would change by as much against VASP's own.", "DD-RSH-CAM's share of exact exchange comes from the electronic permittivity in r²SCAN, and wasn't made self-consistent. Fitted to the screening in the random-phase approximation on r²SCAN's bands, its inverse range is 1.11 Å⁻¹.", "The search can still miss a lower structure. In 91 settled defects of a random sample, twelve further random starting structures at each charge that they held lowered the least energy at some Fermi level by over 0.1 eV in 11, in r²SCAN's first supercell. The median of those falls was 0.4 eV (17% of the gap), and the largest 1.9 eV. Counting unstable charges too, 27 of 424 states fell by over 0.1 eV. This record's values include no such further random structures.", "To scale any error here, 0.1 eV is 3.6% of this crystal's gap in HSE06. The tests and other runs of ours that the methods' notes cite mostly used earlier builds of the programs."], "on r²SCAN+rVV10": ["Aligned by the mean electrostatic potential, HSE06's valence-band top lies 0.29 eV below r²SCAN+rVV10's, and its conduction-band bottom 0.06 eV above r²SCAN+rVV10's, whose gap is 2.40 eV with the supercell's settings. Unless it is said below, a deep level stays put while those edges move, so its depth changes by that edge's shift.", "With r²SCAN+rVV10, VASP also relaxed the states that are stable or nearly so in a larger supercell, of 96 atoms whose images lie 15.8 Å apart, and corrected them likewise. That changed their energies by −0.03 eV at +1 and −0.05 eV at 0. The results include those changes, while the structures and the relaxation that follows a capture are the first cell's. Any other charge takes the change of the nearest one that was repeated. Counting from the valence-band top, the first cell alone gave (+1/0) at 2.46 eV.", "No negative state was found to be stable in the gap (though the crossing (0/−1) lies only 0.38 eV inside the conduction band).", "At a charge of +1, with one unpaired electron and 96% of the atoms' spin on one Ce, it has 4 Te at 3.05 Å, where Cd had 4 Te at 2.83 Å. At a charge of 0, with two unpaired electrons and 94% of the atoms' spin on one Ce, it has 4 Te at 3.10 to 3.20 Å, where Cd had 4 Te at 2.83 Å, and lies 0.3 Å off the site.", "These energies put the crystal 1 meV per atom above its competing phases of other formulas, which is within the functional's error, so it is taken as level with them, which narrows the chemical potentials' range or fixes them.", "Of that relaxation, 0.10 eV is the correction for the cell's size, mostly for the ions' polarisation beyond it. The motion and its forces are only those within the cell. By the forces that set off that motion, the phonons' mean energy is 21 meV, and so the Huang–Rhys factor is 15. That makes the band 0.19 eV wide at half its height in the cold, and 0.31 eV at 300 K. The two states' parabolas cross 3.4 eV up, which is the classical barrier to capture without light. Any error in HSE06's gap passes into these energies. Stiff modes rule the phonons' mean energy, so the Huang–Rhys factor is a lower bound. This isn't the light of a transition within Ce's own d or f shells, which wasn't calculated. In our tests of an earlier version of this method in GaN, emission peaks were 0.15 to 0.9 eV too low, or 4 to 26% of its gap.", "At a charge of −3 and −4 at least one starting structure didn't settle, or moved atoms too far out for this cell, and is left out. Where Ce has a partly filled d or f shell, its levels are less sure, since r²SCAN misplaces such a shell. Spin–orbit coupling is left out, though it is strong in the f shell of Ce.", "With the Fermi level at the valence-band top, the formation energy is 9.05 eV at a charge of −2, 12.65 eV at −3 and 16.65 eV at −4. By these runs those charges are never stable, and in a larger cell the defect may not keep them.", "HSE06 often makes so wide a gap too narrow, by a few tenths of an eV or, in the widest, by over 2 eV, so levels may lie further from one edge or both than is given, and one just inside the true gap may be missed. The edges' error also passes into the formation energies of charged states, and of those with a shallow or localised carrier.", "The chemical potentials rest on energies at 0 K in r²SCAN+rVV10, by our DFT code, of the elements, the host and any competing phases, each relaxed within its symmetry and searched for lower magnetic states in small cells. Those phases were picked from lists of known and predicted crystals by earlier calculations and learned potentials' estimates, so one may have been missed. Unmeasured cells that seem to be only the host with a little of the guest weren't counted."], "on HSE06": ["Our DFT code then relaxed the perfect cell and nine of the defect's structures in HSE06, on the same lattice but without dispersion forces. The perfect cell's atoms hardly moved. The valence-band top and the gap of 2.75 eV are HSE06's by our DFT code for the crystal's own cell, whose atoms were relaxed likewise, but on a k-mesh and with its symmetry kept. That hardly changed the gap.", "At each structure's end our DFT code searched for a lower electronic state, with the net spin free. The atoms were held in that search, so it can miss a state that is lower only once they have moved. At a charge of +2 it found a state 0.40 eV lower, with a net moment of 0.0 μB, which isn't counted, since a carrier is in a band or a wide orbital there, which gains too much by exchange with itself in so small a cell.", "At a charge of 0 the defect was also relaxed from the structure and spin that it has in DD-RSH-CAM, which gave no clearly lower state that it holds tightly.", "With r²SCAN+rVV10, VASP also relaxed the states that are stable or nearly so in a larger supercell, of 96 atoms whose images lie 15.8 Å apart, and corrected them likewise. That changed their energies by −0.03 eV at +1 and −0.05 eV at 0. HSE06 wasn't run in that cell, and its energies at those charges are given the same changes. Any other charge takes the change of the nearest one that was repeated.", "As the Fermi level rises through the gap, the defect's charge goes from +1 to 0. (+1/0) lies 2.68 eV above the valence-band top and 0.07 eV below the conduction-band bottom. No negative state was found to be stable in the gap (though the crossing (0/−1) lies only 0.20 eV inside the conduction band).", "At a charge of +1, with one unpaired electron and 99% of the atoms' spin on one Ce, it has 4 Te at 3.05 Å, where Cd had 4 Te at 2.83 Å. At a charge of 0, with two unpaired electrons and 77% of the atoms' spin on one Ce, it has 4 Te at 3.06 to 3.23 Å, where Cd had 4 Te at 2.83 Å, and lies 0.4 Å off the site.", "The defect's own relaxation in HSE06 gained 0.05 eV at +2, 0.00 eV at +1, 0.05 eV at 0, 0.02 eV at −1, 0.02 eV at −2, 0.01 eV at −3 and 0.01 eV at −4.", "At a charge of −3 and −4 at least one starting structure didn't settle, or moved atoms too far out for this cell, and is left out. Where Ce has a partly filled d or f shell, its levels are less sure, since its starting structures and spins come from semilocal functionals, and a hybrid too can misplace such a shell. Spin–orbit coupling is left out, though it is strong in the f shell of Ce.", "HSE06 often makes so wide a gap too narrow, by a few tenths of an eV or, in the widest, by over 2 eV, so levels may lie further from one edge or both than is given, and one just inside the true gap may be missed."], "on DD-RSH-CAM": ["Our DFT code then relaxed the perfect cell and ten of the defect's structures in DD-RSH-CAM, on the same lattice but without dispersion forces. The perfect cell's atoms moved by up to 0.01 Å, which gained 0.00 eV, and the defect's structures were given the same moves beforehand. The valence-band top and the gap of 3.36 eV are DD-RSH-CAM's by our DFT code for the crystal's own cell, whose atoms were relaxed likewise, but on a k-mesh and with its symmetry kept. That narrowed the gap by 0.01 eV. DD-RSH-CAM's share of exact exchange falls from 100% at short range to 18% at long range, which is the inverse of the crystal's electronic permittivity, and is half way between at 0.4 Å.", "At each structure's end our DFT code searched for a lower electronic state, with the net spin free. The atoms were held in that search, so it can miss a state that is lower only once they have moved. At a charge of +2 it found a state 0.33 eV lower, with a net moment of 2.0 μB, which isn't counted, since a carrier is in a band or a wide orbital there, which gains too much by exchange with itself in so small a cell.", "At a charge of 0 the defect was also relaxed from the structure and spin that it has in HSE06, which gave no clearly lower state that it holds tightly.", "With r²SCAN+rVV10, VASP also relaxed the states that are stable or nearly so in a larger supercell, of 96 atoms whose images lie 15.8 Å apart, and corrected them likewise. That changed their energies by −0.03 eV at +1 and −0.05 eV at 0. DD-RSH-CAM wasn't run in that cell, and its energies at those charges are given the same changes. Any other charge takes the change of the nearest one that was repeated.", "That puts (+1/0) 0.31 eV below HSE06's conduction-band bottom.", "At a charge of +1, with one unpaired electron and 98% of the atoms' spin on one Ce, it has 4 Te at 3.03 to 3.06 Å, where Cd had 4 Te at 2.84 Å. At a charge of 0, with two unpaired electrons and 84% of the atoms' spin on one Ce, it has 4 Te at 3.12 Å, where Cd had 4 Te at 2.84 Å. At a charge of −1, with one unpaired electron and 98% of the atoms' spin on one Ce, it has 4 Te at 3.06 to 3.25 Å and 3 Mg at 3.63 to 3.68 Å, where Cd had 4 Te at 2.84 Å, and lies 0.4 Å off the site, and 3 Mg atoms have moved 0.7 to 0.8 Å towards the defect's site.", "The defect's own relaxation in DD-RSH-CAM gained 0.14 eV at +2, 0.00 eV at +1, 0.09 eV at 0, 0.03 eV at −1, 0.03 eV at −2, 0.02 eV at −3 and 0.01 eV at −4.", "Of that relaxation, 0.10 eV is the correction for the cell's size, mostly for the ions' polarisation beyond it. The motion and its forces are only those within the cell. By the forces that set off that motion, the phonons' mean energy is 26 meV, and so the Huang–Rhys factor is 9.0. That makes the band 0.18 eV wide at half its height in the cold, and 0.27 eV at 300 K. The two states' parabolas cross 8.1 eV up, which is the classical barrier to capture without light. Any error in DD-RSH-CAM's gap passes into these energies. Stiff modes rule the phonons' mean energy, so the Huang–Rhys factor is a lower bound. This isn't the light of a transition within Ce's own d or f shells, which wasn't calculated. This hybrid's light, as it's calculated here, wasn't checked against measurement.", "At a charge of −3 and −4 at least one starting structure didn't settle, or moved atoms too far out for this cell, and is left out. Where Ce has a partly filled d or f shell, its levels are less sure, since its starting structures and spins come from semilocal functionals, and a hybrid too can misplace such a shell. Spin–orbit coupling is left out, though it is strong in the f shell of Ce.", "The level (0/−1) lies so near the conduction-band bottom that the charge −1 may not be stable."]}, "run_times": ["HSE06 single point, with a search for lower states, in our DFT code (48 atoms): 160 s on 8 vCPUs (AMD EPYC).", "HSE06 relaxation, with a search for lower states, in our DFT code, 10 runs (48 atoms): 78 to 4,738 s each on 8 vCPUs (AMD EPYC, Intel Xeon).", "HSE06 band edges of the host in our DFT code (8 atoms): 6 s on 16 vCPUs (AMD EPYC).", "HSE06 relaxation of the host's own cell in our DFT code (8 atoms): 12 s on 8 vCPUs (Intel Xeon).", "HSE06 band edges of the host in our DFT code (8 atoms): 13 s on 8 vCPUs (Intel Xeon).", "DD-RSH-CAM single point, with a search for lower states, in our DFT code, 2 runs (48 atoms): 216 to 11,759 s each on 8 vCPUs (AMD EPYC, Intel Xeon).", "DD-RSH-CAM relaxation, with a search for lower states, in our DFT code, 11 runs (48 atoms): 153 to 10,158 s each on 8 vCPUs (AMD EPYC, Intel Xeon).", "DD-RSH-CAM band edges of the host in our DFT code (8 atoms): 9 s on 16 vCPUs (AMD EPYC).", "DD-RSH-CAM relaxation of the host's own cell in our DFT code (8 atoms): 51 s on 8 vCPUs (Intel Xeon).", "DD-RSH-CAM band edges of the host in our DFT code (8 atoms): 52 s on 8 vCPUs (Intel Xeon).", "HSE06 single point of a reference in our DFT code, 2 runs (1 to 2 atoms): 15 to 17 s each on 8 vCPUs (AMD EPYC).", "r²SCAN+rVV10 single point, with a search for lower states, in our DFT code, 3 runs (48 atoms): 113 to 435 s each on 8 vCPUs (AMD EPYC, Intel Xeon).", "r²SCAN+rVV10 single point of a reference in our DFT code, 2 runs (1 to 2 atoms): 4 to 6 s each on 8 vCPUs (AMD EPYC, Intel Xeon)."]}